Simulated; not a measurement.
{"formula": "EuCu4P3", "space_group": "P4/mmm", "property": "electric field gradients and quadrupole couplings", "method": {"name": "r²SCAN", "program": "dft", "known_error": "In our tests on 74 crystals, none a known magnet or with a U, 83 quadrupole couplings lay typically 10% from the measured ones, but small ones can be far off, and in four salts with nearly degenerate d orbitals Fe's Mössbauer splittings were mostly 1.6 to 3 times too large."}, "notes": ["The gradients are for atoms at rest. Vzz is the tensor's principal value of largest size. A coupling is the size of eQVzz/h, for the isotope's tabulated quadrupole moment Q (Stone, IAEA, INDC(NDS)-0833, 2021). A site's number counts its element's sites in the structure's order.", "Spin–orbit coupling is left out, which can move the gradients at and beside Eu. In our tests it moved some heavy elements' by next to nothing, and Bi's in Bi₂Se₃ by over half.", "We haven't compared a gradient at Eu with measurement, so the known error doesn't cover it.", "The gradients are those of the magnetic state, whose order, uneven filling of the orbitals or slight distortion can give a site a gradient or an asymmetry that the structure's symmetry forbids. Where it makes a site's atoms differ, the largest is given. An NQR line leaves out the hyperfine field of that order, which would split it.", "The remaining notes are on the crystal's structure and ground state.", "r²SCAN puts Eu's filled 4f levels too high, which narrows the gap of a compound of divalent Eu or closes it, and its volume can be 5% too small. It also binds trivalent Eu too weakly, by about 0.6 eV for each Eu atom beyond its usual error, in our test against measurement.", "r²SCAN can choose the wrong magnetic order in a metal."], "caution": "Some of these results are doubtful; see the notes after them.", "values": {"sites": {"Eu": {"Vzz_1e21_V_per_m2": 0.84, "asymmetry": 0.0, "isotope": "151Eu", "quadrupole_coupling_size_MHz": 18.3, "highest_NQR_line_MHz": 5.49}, "Cu": {"Vzz_1e21_V_per_m2": 1.17, "asymmetry": 0.52, "Vzz_axis": "at right angles to c", "isotope": "63Cu", "quadrupole_coupling_size_MHz": 6.21, "highest_NQR_line_MHz": 3.24}, "P1": {"Vzz_1e21_V_per_m2": 0.59, "asymmetry": 0.0}, "P2": {"Vzz_1e21_V_per_m2": 8.25, "asymmetry": 0.0}}}, "structure": {"cell": {"a": 4.011, "c": 7.426}, "sites": [["Eu", "1a", 0, 0, 0], ["Cu", "4i", 0, 0.5, 0.3255], ["P", "1b", 0, 0, 0.5], ["P", "2h", 0.5, 0.5, 0.1528]], "relaxed_in": "r²SCAN", "starting_structure": "a measured one from the Crystallography Open Database"}, "ground_state": {"method": "r²SCAN", "program": "dft", "energy_above_hull_meV_per_atom": 0, "magnetic_order": "ferromagnetic"}, "notes_on_the_results": {"notes": ["By Löwdin's projections, Cu's d orbitals hold 9.74 electrons, and dxy + dx²−y² − (dxz + dyz)/2 − dz² is −0.01, with z along the axis of Vzz. These counts move charge from anions to cations, so they compare only between sites with like neighbours, and to about 0.03 electron. A positive imbalance makes Vzz more positive, but uneven p orbitals, which aren't counted, often outweigh it.", "At Eu, P1 and P2, a coarser mesh of k-points may change the gradient by up to a quarter, or by 0.04 × 10²¹ V/m² where it is small."]}, "run_times": {"this_property": ["r²SCAN single point with electric field gradients, 2 runs (8 atoms, spin-polarised): 29 s (1,452 k-points) and 57 s (3,200 k-points) on 16 vCPUs (AMD EPYC).", "r²SCAN single point (8 atoms, 784 k-points, spin-polarised): 79 s on 4 vCPUs (AMD EPYC).", "Together these used 28 vCPU-minutes."]}}